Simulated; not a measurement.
{"formula": "BiTeI", "space_group": "P3m1", "property": "the optical frequencies, with the atoms that move in each", "method": {"name": "lattice dynamics at Γ, starting from the crystal as relaxed in B3LYP", "program": "our DFT code", "run_in": "B3LYP", "as_run": ["Our DFT code calculated the vibrations at Γ by perturbation theory in B3LYP, for the relaxed crystal."], "in_general": "The harmonic frequencies at the zone centre of the primitive cell are calculated in the ground state's own method and magnetic order, for a metal or an insulator. They leave out the longitudinal shift, anharmonicity and the rest of the zone, so they can't show that a crystal is stable. Against 15 or more crystals' measurements, r²SCAN's and HSE06's highest frequency was typically 2 or 3% off, more if soft. Our DFT code gives the force constants, or VASP the forces on displaced atoms, from which our own scripts take them. The scripts impose the crystal's symmetry and the acoustic sum rule, and find the modes.", "caveats": ["It is sometimes given in P3, a subgroup of this structure's P3m1."]}, "notes": ["Our DFT code calculated the vibrations at Γ by perturbation theory in B3LYP, for the relaxed crystal."], "caution": "Some of these results are doubtful; see the notes after them.", "structure": {"cell": {"a": 4.501, "c": 10.71}, "sites": [["Bi", "1a", 0, 0, 0], ["Te", "1b", "1/3", "2/3", 0.1558], ["I", "1c", "2/3", "1/3", 0.8059]], "relaxed_in": "B3LYP", "starting_structure": "a calculated one from the Materials Project"}, "values": {"lowest_optical_vibration_at_Γ_in_cm⁻¹": 48, "highest_vibration_at_Γ_without_the_longitudinal_shift_in_cm⁻¹": 145}, "notes_on_the_results": {"notes": ["Optical vibrations at Γ in cm⁻¹, each with the element that has the largest share of its kinetic energy: 48 (×2, 63% I), 97 (68% I), 101 (×2, 72% Te), 145 (49% Bi). In a polar crystal these are the transverse frequencies.", "Each element's frequency in cm⁻¹, if one of its atoms moved in every primitive cell, all in step, with the other atoms held, as a root mean square over sites and directions: Bi 73, Te 95 and I 64. The root mean square of all the frequencies at Γ, with the three acoustic ones as zero, is 79 cm⁻¹."], "on_the_method": {"caveats": ["Its layers, chains or molecules are all but unbound in this functional, so its volume probably depends on where the relaxation stopped."]}}, "run_times": {"this_calculation": ["Our DFT code, B3LYP DFPT Γ-point phonons with their ground state (3 atoms, 72 k-points): 3.7 min on 32 vCPUs (Intel Xeon)."]}}